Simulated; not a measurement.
{"formula": "Ca3LaSn2", "space_group": "Pmc2_1", "property": "Bader charges", "method": {"name": "r²SCAN, with Bader's analysis of the density", "program": "our DFT code", "known_error": "In our tests on over 100 crystals, our DFT code's and VASP's mean charges of an element differed by 0.01 e in the median, and by about 0.3 e at most, in perchlorates, where our DFT code's match a calculation with all the electrons."}, "notes": ["Sites are numbered by element in the order of the structure's list, and are given only where an element's atoms differ by 0.05 e or more.", "A Bader charge is not an oxidation state: in a salt it's usually smaller, and in an alloy it also counts how the atoms share the space.", "Our own script averages the atoms' charges, and gives any maximum of the density on a bond between two like atoms of a non-metal or metalloid to those atoms.", "Electrons between the atoms, as in an electride, count as an atom's unless the density has a maximum there.", "The values leave out spin–orbit coupling.", "The remaining notes are on the crystal's structure and ground state.", "r²SCAN can give a metal moments that are too large, or that the real one lacks, and can choose the wrong order."], "caution": "The crystal's structure or ground state is in some doubt; see the notes after the results.", "structure": {"cell": {"a": 4.925, "b": 9.94, "c": 8.02}, "sites": [["Ca", "2a", 0, 0.0731, 0], ["Ca", "2a", 0, 0.3103, 0.3912], ["Ca", "2b", 0.5, 0.183, 0.6793], ["La", "2b", 0.5, 0.4264, 0.0801], ["Sn", "2a", 0, 0.374, 0.7916], ["Sn", "2b", 0.5, 0.1273, 0.2753]], "relaxed_in": "r²SCAN", "starting_structure": "a calculated one from the Alexandria database"}, "values": {"mean_charges_e": {"Ca": 1.29, "La": 1.19, "Sn": -2.53}, "charges_of_unlike_sites_e": {"Ca1": 1.33, "Ca2": 1.27, "Ca3": 1.28, "Sn1": -2.48, "Sn2": -2.59}, "mean_basin_volumes_Å3": {"Ca": 17.1, "La": 30.2, "Sn": 57.4}}, "ground_state": {"method": "r²SCAN", "program": "our DFT code", "energy_above_hull_meV_per_atom": 27, "magnetic_order": "ferromagnetic"}, "notes_on_the_results": {"notes": ["The remaining notes are on the crystal's structure and ground state.", "The crystal's relaxation moved far from the starting structure."]}, "run_times": {"this_property": ["Our DFT code, r²SCAN single point with Bader charges (12 atoms, 240 k-points, spin-polarised): 1.7 min on 16 vCPUs (AMD EPYC)."]}}